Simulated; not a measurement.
{"formula": "Ag2HgSnSe2S2", "space_group": "Fmm2", "property": "Seebeck coefficient against doping and temperature", "of": {"carriers": "holes"}, "method": {"name": "Boltzmann equation at a constant relaxation time, on HSE06's bands with spin–orbit coupling", "program": "The DFT code and BoltzTraP2 26.3.1", "known_error": "In our tests on five undoped semimetals at 300 K, it had the wrong sign in two, and missed the measured coefficients by 8 to 79 μV/K, while it gave another, Fe₂VAl, a false gap of about 1 eV. In later tests with the DFT code on ScAs and WSi₂, whose bands overlap by over 1 eV, it had the right signs, and missed their small coefficients by up to 7 μV/K. In our tests on 16 doped crystals with gaps under 1 eV in r²SCAN, it missed 66 measured coefficients by 20 μV/K in the median, and nine in ten by under 70. Our tests had bands that were fitted to HSE06's levels at fewer k-points."}, "notes": ["Each mass is that of one parabolic band with as many holes and the same conductivity or Seebeck coefficient. Those are of the holes alone, and count the undoped crystal's own among them.", "While one sign of carrier conducts, the coefficient depends on how the relaxation time changes with energy, and not on its length. The second set of values has scattering in proportion to the density of states, which in doped crystals missed measurements by more, nearly always falling short, and sometimes had the wrong sign.", "Doping only moves the Fermi level in the static crystal's bands, which is crude at 10²¹ per cm³. Phonon drag and polarons are left out, and whether the crystal can be so doped or so heated isn't calculated.", "The remaining notes are on the crystal's structure and ground state.", "r²SCAN+rVV10 puts Cu's and Ag's filled d levels too high, so such a compound's gap is typically 0.6 to 1.1 eV too narrow, and can close."], "caution": "Some of these results are doubtful; see the notes after them.", "values": {"net_doping_per_cm3": [1e+18, 1e+19, 1e+20, 1e+21], "seebeck_coefficient_microvolt_per_K": {"300 K": [462, 271, 118, 74], "600 K": [590, 408, 232, 122], "900 K": [3, 471, 311, 157]}, "seebeck_coefficient_with_scattering_by_density_of_states_microvolt_per_K": {"300 K": [385, 196, 50, 11], "600 K": [220, 298, 123, 38], "900 K": [-363, -77, 181, 70]}, "seebeck_coefficient_by_axis_microvolt_per_K": {"a": {"300 K": [457, 265, 111, 74], "600 K": [587, 398, 222, 116], "900 K": [204, 473, 298, 146]}, "b": {"300 K": [493, 305, 168, 92], "600 K": [613, 498, 318, 166], "900 K": [-269, 480, 393, 212]}, "c": {"300 K": [480, 288, 130, 65], "600 K": [594, 418, 237, 116], "900 K": [-92, 461, 311, 154]}}, "conductivity_over_relaxation_time_1e18_per_ohm_m_s": {"300 K": [0.057, 0.55, 4.4, 29], "600 K": [0.041, 0.4, 3.7, 28], "900 K": [0.11, 0.34, 3.2, 27]}, "conductivity_over_relaxation_time_by_axis_1e18_per_ohm_m_s": {"a": {"300 K": [0.13, 1.3, 9.8, 57], "600 K": [0.089, 0.88, 7.8, 55], "900 K": [0.15, 0.69, 6.4, 52]}, "b": {"300 K": [0.0062, 0.061, 0.6, 9.9], "600 K": [0.0079, 0.075, 0.79, 10], "900 K": [0.081, 0.1, 0.96, 11]}, "c": {"300 K": [0.032, 0.32, 2.9, 20], "600 K": [0.027, 0.26, 2.5, 19], "900 K": [0.091, 0.23, 2.1, 18]}}, "undoped_seebeck_coefficient_microvolt_per_K": {"300 K": -640, "600 K": -345, "900 K": -232}, "undoped_seebeck_coefficient_with_scattering_by_density_of_states_microvolt_per_K": {"300 K": -1001, "600 K": -494, "900 K": -317}, "undoped_seebeck_coefficient_by_axis_microvolt_per_K": {"a": {"300 K": -252, "600 K": -156, "900 K": -101}, "b": {"300 K": -1021, "600 K": -520, "900 K": -343}, "c": {"300 K": -795, "600 K": -408, "900 K": -276}}, "undoped_conductivity_over_relaxation_time_1e18_per_ohm_m_s": {"300 K": 1.1e-05, "600 K": 0.011, "900 K": 0.15}, "undoped_conductivity_over_relaxation_time_by_axis_1e18_per_ohm_m_s": {"a": {"300 K": 1.4e-05, "600 K": 0.013, "900 K": 0.17}, "b": {"300 K": 1e-05, "600 K": 0.01, "900 K": 0.14}, "c": {"300 K": 1e-05, "600 K": 0.01, "900 K": 0.14}}, "undoped_carriers_of_each_sign_per_cm3": {"300 K": 36000000000000.0, "600 K": 4.2e+16, "900 K": 6.5e+17}, "fermi_level_below_the_valence_band_top_eV": {"300 K": [-0.07, -0.01, 0.08, 0.24], "600 K": [-0.22, -0.1, 0.03, 0.22], "900 K": [-0.38, -0.22, -0.04, 0.19]}, "conductivity_mass_in_electron_masses": {"300 K": [0.5, 0.51, 0.64, 0.97], "600 K": [0.69, 0.7, 0.76, 1.0], "900 K": [0.85, 0.86, 0.89, 1.1]}, "seebeck_mass_in_electron_masses": {"300 K": [0.79, 0.81, 0.95, 2.6], "600 K": [1.2, 1.2, 1.4, 2.3], "900 K": [null, 1.6, 1.7, 2.2]}, "highest_power_factor_over_relaxation_time_1e10_W_per_m_K2_s": {"300 K": 16, "600 K": 42, "900 K": 66}, "doping_at_that_power_factor_per_cm3": {"300 K": 1e+21, "600 K": 1e+21, "900 K": 1e+21}, "seebeck_coefficient_at_that_power_factor_microvolt_per_K": {"300 K": 74, "600 K": 122, "900 K": 157}, "with_a_coefficient_of_at_least_100_microvolt_per_K": {"highest_power_factor_over_relaxation_time_1e10_W_per_m_K2_s": {"300 K": 6.3}, "doping_at_that_power_factor_per_cm3": {"300 K": 2e+20}, "seebeck_coefficient_at_that_power_factor_microvolt_per_K": {"300 K": 100}}, "gap_of_these_bands_eV": 0.6}, "structure": {"cell": {"a": 8.166, "b": 8.421, "c": 12.063}, "sites": [["Ag", "8b", 0.25, 0.25, 0], ["Hg", "4a", 0, 0, 0.2337], ["Sn", "4a", 0, 0, 0.734], ["Se", "8c", 0, 0.2415, 0.8607], ["S", "8d", 0.2375, 0, 0.6119]], "relaxed_in": "r²SCAN+rVV10", "starting_structure": "a calculated one from the Open Quantum Materials Database"}, "ground_state": {"method": "r²SCAN+rVV10", "program": "dft", "energy_above_hull_meV_per_atom": 33, "magnetic_order": "none"}, "notes_on_the_results": {"notes": ["HSE06's levels were calculated at every k-point. A rough fit to them, from r²SCAN's bands, served only to choose the first of those k-points.", "The bands have a gap of 0.60 eV, against a gap of 0.05 eV in r²SCAN with spin–orbit coupling. HSE06 was made self-consistent on a thin k-mesh, which can widen a narrow gap by about 0.05 eV.", "Within 0.3 eV of their top, the valence bands have maxima at Γ (one valley), at Γ (one valley, 0.16 eV lower), at the zone-boundary point k = (1, 0, 0) (one valley, 0.23 eV lower) and at Γ (one valley, 0.29 eV lower). Here k is in the reciprocal axes of the conventional cell. Valleys with a barrier of under 15 meV between them count as one. Where two bands cross, the interpolation can make the crossing look like a valley.", "The sums count the calculated bands' states within 1.2 eV of the band edges, with BoltzTraP2's limit on the Fermi function's argument (fd._FD_XMAX) set to 60. For the second set, our script finds the mean squared velocity at each energy in bins of 0.005 meV, on up to eight randomly shifted k-meshes.", "BoltzTraP2 interpolated the bands from 189 k-points that symmetry leaves distinct, and misses further points near the edges by about 1 meV. As a check, the sums were repeated with those further points in the interpolation, with other random shifts. That changes the given tables of Seebeck coefficients and conductivities by 2% or less, with a coefficient's size taken as at least 86 μV/K and at most 500. A Seebeck mass is also null where the coefficient is under 10 μV/K in size.", "If the real crystal has a gap, even HSE06 may leave it too narrow or closed, since the structure was relaxed without one, which can move the bonds that set it.", "The undoped crystal's own electrons and holes change the coefficient by 10 μV/K or more up to 10¹⁸ per cm³ at 600 K and up to 10¹⁹ at 900 K, and the second set's often at heavier doping and lower temperature too. Those values hang on the gap, and on giving electrons and holes the same relaxation time.", "The undoped values hang on the gap, and the coefficient above all on the assumption that electrons and holes have the same relaxation time. At 300 and 600 K they hold only for a perfect crystal, since a real one's defects can outnumber so few carriers.", "The values without an axis are for grains of all orientations side by side. It can conduct under 5% as well along b as it does at best, so the coefficient there is of little use, and a few carriers of the other sign can set it.", "The highest power factor is sought among the dopings of 10¹⁷ to 10²¹ per cm³ that give the coefficient the carriers' own sign, and leave the Fermi level within 0.5 eV of the gap. At 300, 600 and 900 K it is still rising at one of those limits. At 300 K its coefficient is under 100 μV/K in size, so the carriers' own conduction of heat would leave a poor thermoelectric."]}, "run_times": {"this_property": ["r²SCAN single point, 2 runs (8 atoms): 7 s (45 k-points) and 22 s (384 k-points) on 4 vCPUs (AMD EPYC).", "r²SCAN single point with band energies, 2 runs (8 atoms, 245 k-points): 19 s (bands at 183 k-points) and 30 s (bands at 601 k-points) on 16 vCPUs (AMD EPYC).", "r²SCAN single point with band energies (8 atoms, 245 k-points, bands at 4 k-points): 21 s on 4 vCPUs (AMD EPYC).", "r²SCAN+SOC single point with band energies, 7 runs (8 atoms, 245 k-points): from 17 s (bands at 9 k-points) to 55 s (bands at 110 k-points) on 16 vCPUs (AMD EPYC), summing to 3.8 min.", "Gaussian-process model of a hybrid's correction to the bands, 4 runs: 1 to 2 s each on 4 vCPUs (AMD EPYC), summing to 6 s.", "HSE06+SOC single point with band energies, 3 runs (8 atoms, 16 k-points, light settings): from 2.0 min (bands at 15 k-points) to 2.8 min (bands at 19 k-points) on 16 vCPUs (AMD EPYC), summing to 7.1 min.", "HSE06+SOC single point with band energies, 4 runs (8 atoms, 16 k-points, light settings): from 1.7 min (bands at 4 k-points) to 42 min (bands at 110 k-points) on 16 vCPUs (Intel Xeon), summing to 78 min.", "BoltzTraP2, band interpolation and Boltzmann transport, 2 runs (8 atoms, 8 bands): 38 s (189 irreducible k-points) and 40 s (217 irreducible k-points) on 4 vCPUs (AMD EPYC).", "BoltzTraP2, band interpolation and search for valleys (8 atoms, 8 bands, 189 irreducible k-points): 22 s on 4 vCPUs (AMD EPYC).", "Together these used 24 vCPU-hours."]}}